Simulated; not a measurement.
{"series": "on hydroxylated MgO(111), with 13.1 bridging OH per nm²: MCl₄ binds at O–H and loses Cl as HCl", "what_changes": "the central atom M", "about": "These values are gathered from the members' own records, and the series may have further members that aren't given here. A pair of members is compared in the methods that have both. The methods disagree on it if two put it in opposite orders, each by more than any stated margin, and it's otherwise too close to tell if one is within that margin. Signs are counted likewise. A percentage is null where the mean size is within the margin. Agreement between methods doesn't show that they're right.", "quantities": [{"quantity": "the barrier from the lowest earlier minimum on the surface to the saddle, in eV", "methods_and_checks": ["Plane-wave PAW DFT on slabs in the DFT code, with no zero-point terms. A learned potential proposed the structures, r²SCAN+rVV10 converged them, and any other method is a single point on those. This sort of step missed our check against measurements. Against 4 measured apparent activation energies, of silanes with silica's OH and of water with Al–CH₃, with zero-point terms added, r²SCAN+rVV10 was off by 0.27 eV on average (31% of their mean size), and too low in 2. On the same structures the error was 0.26 eV (30%) in HSE06-D3(BJ), 0.28 eV (33%) in rev-vdW-DF2, 0.48 eV (56%) in RPBE. Of 5 differences over 0.3 eV between those cases, r²SCAN+rVV10 had the right sign in 3, and was off by 0.45 eV (55%) on average. One reference was measured in supercritical CO₂, and one is our slope through two measured rates. No barrier of a metal precursor, or on a nitride, was checked. As a rough test of energies, one molecule's ligand exchanges in r²SCAN+rVV10 released this share of a whole cycle's measured heat, which includes the film's condensation: 72% for Al₂O₃. RPBE has no dispersion term, so can put a state that dispersion binds, as it does a large adsorbed molecule, far too high. The methods' agreement is therefore also counted without it."], "members": [{"member": "Hf", "r²SCAN+rVV10": 0.49, "HSE06-D3(BJ)": 0.55, "rev-vdW-DF2": 0.43, "RPBE": 0.45, "ωB97M-V": 0.62}, {"member": "Ti", "note": "Its own record lists a doubt. Its saddle is very loose, or another motion's.", "r²SCAN+rVV10": 0.21, "HSE06-D3(BJ)": 0.25, "rev-vdW-DF2": 0.26, "RPBE": 0.44}], "agreement": {"margin": 0.03, "all methods but RPBE": {"on_each_member's_sign": {"agree": 2, "disagree": 0}, "on_each_pair's_order": {"agree": 1, "disagree": 0}}, "all methods": {"on_each_member's_sign": {"agree": 2, "disagree": 0}, "on_each_pair's_order": {"agree": 0, "disagree": 0, "too_close_to_tell": 1}}, "HSE06-D3(BJ) against r²SCAN+rVV10": {"on_each_member's_sign": {"agree": 2, "disagree": 0}, "on_each_pair's_order": {"agree": 1, "disagree": 0}, "mean_difference": 0.05, "mean_absolute_difference_as_percent_of_the_mean_size": 14.3, "mean_absolute_difference_in_changes_between_members_as_percent_of_their_mean_size": 7.1}, "rev-vdW-DF2 against r²SCAN+rVV10": {"on_each_member's_sign": {"agree": 2, "disagree": 0}, "on_each_pair's_order": {"agree": 1, "disagree": 0}, "mean_difference": -0.005, "mean_absolute_difference_as_percent_of_the_mean_size": 15.7, "mean_absolute_difference_in_changes_between_members_as_percent_of_their_mean_size": 39.3}, "RPBE against r²SCAN+rVV10": {"on_each_member's_sign": {"agree": 2, "disagree": 0}, "on_each_pair's_order": {"agree": 0, "disagree": 0, "too_close_to_tell": 1}, "mean_difference": 0.095, "mean_absolute_difference_as_percent_of_the_mean_size": 38.6, "mean_absolute_difference_in_changes_between_members_as_percent_of_their_mean_size": 96.4}}}, {"quantity": "the largest rise on the whole way from the reactants to the products, any desorption included, in eV", "methods_and_checks": ["Plane-wave PAW DFT on slabs in the DFT code, with no zero-point terms. A learned potential proposed the structures, r²SCAN+rVV10 converged them, and any other method is a single point on those. This sort of step missed our check against measurements. Against 4 measured apparent activation energies, of silanes with silica's OH and of water with Al–CH₃, with zero-point terms added, r²SCAN+rVV10 was off by 0.27 eV on average (31% of their mean size), and too low in 2. On the same structures the error was 0.26 eV (30%) in HSE06-D3(BJ), 0.28 eV (33%) in rev-vdW-DF2, 0.48 eV (56%) in RPBE. Of 5 differences over 0.3 eV between those cases, r²SCAN+rVV10 had the right sign in 3, and was off by 0.45 eV (55%) on average. One reference was measured in supercritical CO₂, and one is our slope through two measured rates. No barrier of a metal precursor, or on a nitride, was checked. As a rough test of energies, one molecule's ligand exchanges in r²SCAN+rVV10 released this share of a whole cycle's measured heat, which includes the film's condensation: 72% for Al₂O₃. RPBE has no dispersion term, so can put a state that dispersion binds, as it does a large adsorbed molecule, far too high. The methods' agreement is therefore also counted without it."], "members": [{"member": "Hf", "r²SCAN+rVV10": 0.49, "HSE06-D3(BJ)": 0.55, "rev-vdW-DF2": 0.43, "RPBE": 0.45, "ωB97M-V": 0.62}, {"member": "Ti", "note": "Its own record lists a doubt. ", "r²SCAN+rVV10": 0.46, "HSE06-D3(BJ)": 0.5, "rev-vdW-DF2": 0.43, "RPBE": 0.44}], "agreement": {"margin": 0.03, "all methods but RPBE": {"on_each_member's_sign": {"agree": 2, "disagree": 0}, "on_each_pair's_order": {"agree": 0, "disagree": 0, "too_close_to_tell": 1}}, "all methods": {"on_each_member's_sign": {"agree": 2, "disagree": 0}, "on_each_pair's_order": {"agree": 0, "disagree": 0, "too_close_to_tell": 1}}, "HSE06-D3(BJ) against r²SCAN+rVV10": {"on_each_member's_sign": {"agree": 2, "disagree": 0}, "on_each_pair's_order": {"agree": 0, "disagree": 0, "too_close_to_tell": 1}, "mean_difference": 0.05, "mean_absolute_difference_as_percent_of_the_mean_size": 10.5, "mean_absolute_difference_in_changes_between_members_as_percent_of_their_mean_size": null}, "rev-vdW-DF2 against r²SCAN+rVV10": {"on_each_member's_sign": {"agree": 2, "disagree": 0}, "on_each_pair's_order": {"agree": 0, "disagree": 0, "too_close_to_tell": 1}, "mean_difference": -0.045, "mean_absolute_difference_as_percent_of_the_mean_size": 9.5, "mean_absolute_difference_in_changes_between_members_as_percent_of_their_mean_size": null}, "RPBE against r²SCAN+rVV10": {"on_each_member's_sign": {"agree": 2, "disagree": 0}, "on_each_pair's_order": {"agree": 0, "disagree": 0, "too_close_to_tell": 1}, "mean_difference": -0.03, "mean_absolute_difference_as_percent_of_the_mean_size": 6.3, "mean_absolute_difference_in_changes_between_members_as_percent_of_their_mean_size": null}}}, {"quantity": "the saddle's energy from the gas, in eV", "methods_and_checks": ["Plane-wave PAW DFT on slabs in the DFT code, with no zero-point terms. A learned potential proposed the structures, r²SCAN+rVV10 converged them, and any other method is a single point on those. This sort of step missed our check against measurements. Against 4 measured apparent activation energies, of silanes with silica's OH and of water with Al–CH₃, with zero-point terms added, r²SCAN+rVV10 was off by 0.27 eV on average (31% of their mean size), and too low in 2. On the same structures the error was 0.26 eV (30%) in HSE06-D3(BJ), 0.28 eV (33%) in rev-vdW-DF2, 0.48 eV (56%) in RPBE. Of 5 differences over 0.3 eV between those cases, r²SCAN+rVV10 had the right sign in 3, and was off by 0.45 eV (55%) on average. One reference was measured in supercritical CO₂, and one is our slope through two measured rates. No barrier of a metal precursor, or on a nitride, was checked. As a rough test of energies, one molecule's ligand exchanges in r²SCAN+rVV10 released this share of a whole cycle's measured heat, which includes the film's condensation: 72% for Al₂O₃. RPBE has no dispersion term, so can put a state that dispersion binds, as it does a large adsorbed molecule, far too high. The methods' agreement is therefore also counted without it."], "members": [{"member": "Hf", "r²SCAN+rVV10": -2.03, "HSE06-D3(BJ)": -2.41, "rev-vdW-DF2": -1.81, "RPBE": -0.21, "ωB97M-V": -2.03}, {"member": "Ti", "note": "Its own record lists a doubt. ", "r²SCAN+rVV10": -0.36, "HSE06-D3(BJ)": -0.58, "rev-vdW-DF2": -0.29, "RPBE": 0.43}], "agreement": {"margin": 0.03, "all methods but RPBE": {"on_each_member's_sign": {"agree": 2, "disagree": 0}, "on_each_pair's_order": {"agree": 1, "disagree": 0}}, "all methods": {"on_each_member's_sign": {"agree": 1, "disagree": 1}, "on_each_pair's_order": {"agree": 1, "disagree": 0}}, "HSE06-D3(BJ) against r²SCAN+rVV10": {"on_each_member's_sign": {"agree": 2, "disagree": 0}, "on_each_pair's_order": {"agree": 1, "disagree": 0}, "mean_difference": -0.3, "mean_absolute_difference_as_percent_of_the_mean_size": 25.1, "mean_absolute_difference_in_changes_between_members_as_percent_of_their_mean_size": 9.6}, "rev-vdW-DF2 against r²SCAN+rVV10": {"on_each_member's_sign": {"agree": 2, "disagree": 0}, "on_each_pair's_order": {"agree": 1, "disagree": 0}, "mean_difference": 0.145, "mean_absolute_difference_as_percent_of_the_mean_size": 12.1, "mean_absolute_difference_in_changes_between_members_as_percent_of_their_mean_size": 9.0}, "RPBE against r²SCAN+rVV10": {"on_each_member's_sign": {"agree": 1, "disagree": 1}, "on_each_pair's_order": {"agree": 1, "disagree": 0}, "mean_difference": 1.3, "mean_absolute_difference_as_percent_of_the_mean_size": 109.2, "mean_absolute_difference_in_changes_between_members_as_percent_of_their_mean_size": 61.7}}}, {"quantity": "the adsorption energy, in eV", "methods_and_checks": ["Plane-wave PAW DFT on slabs in the DFT code, with no zero-point terms. A learned potential proposed the structures, r²SCAN+rVV10 converged them, and any other method is a single point on those. This sort of step missed our check against measurements. Against 4 measured apparent activation energies, of silanes with silica's OH and of water with Al–CH₃, with zero-point terms added, r²SCAN+rVV10 was off by 0.27 eV on average (31% of their mean size), and too low in 2. On the same structures the error was 0.26 eV (30%) in HSE06-D3(BJ), 0.28 eV (33%) in rev-vdW-DF2, 0.48 eV (56%) in RPBE. Of 5 differences over 0.3 eV between those cases, r²SCAN+rVV10 had the right sign in 3, and was off by 0.45 eV (55%) on average. One reference was measured in supercritical CO₂, and one is our slope through two measured rates. No barrier of a metal precursor, or on a nitride, was checked. As a rough test of energies, one molecule's ligand exchanges in r²SCAN+rVV10 released this share of a whole cycle's measured heat, which includes the film's condensation: 72% for Al₂O₃. RPBE has no dispersion term, so can put a state that dispersion binds, as it does a large adsorbed molecule, far too high. The methods' agreement is therefore also counted without it."], "members": [{"member": "Hf", "r²SCAN+rVV10": -2.52, "HSE06-D3(BJ)": -2.96, "rev-vdW-DF2": -2.24, "RPBE": -0.66, "ωB97M-V": -2.65}, {"member": "Ti", "note": "Its own record lists a doubt. ", "r²SCAN+rVV10": -1.38, "HSE06-D3(BJ)": -1.79, "rev-vdW-DF2": -1.17, "RPBE": 0.27}], "agreement": {"margin": 0.03, "all methods but RPBE": {"on_each_member's_sign": {"agree": 2, "disagree": 0}, "on_each_pair's_order": {"agree": 1, "disagree": 0}}, "all methods": {"on_each_member's_sign": {"agree": 1, "disagree": 1}, "on_each_pair's_order": {"agree": 1, "disagree": 0}}, "HSE06-D3(BJ) against r²SCAN+rVV10": {"on_each_member's_sign": {"agree": 2, "disagree": 0}, "on_each_pair's_order": {"agree": 1, "disagree": 0}, "mean_difference": -0.425, "mean_absolute_difference_as_percent_of_the_mean_size": 21.8, "mean_absolute_difference_in_changes_between_members_as_percent_of_their_mean_size": 2.6}, "rev-vdW-DF2 against r²SCAN+rVV10": {"on_each_member's_sign": {"agree": 2, "disagree": 0}, "on_each_pair's_order": {"agree": 1, "disagree": 0}, "mean_difference": 0.245, "mean_absolute_difference_as_percent_of_the_mean_size": 12.6, "mean_absolute_difference_in_changes_between_members_as_percent_of_their_mean_size": 6.1}, "RPBE against r²SCAN+rVV10": {"on_each_member's_sign": {"agree": 1, "disagree": 1}, "on_each_pair's_order": {"agree": 1, "disagree": 0}, "mean_difference": 1.75, "mean_absolute_difference_as_percent_of_the_mean_size": 90.0, "mean_absolute_difference_in_changes_between_members_as_percent_of_their_mean_size": 18.4}}}, {"quantity": "the reaction energy, in eV", "methods_and_checks": ["Plane-wave PAW DFT on slabs in the DFT code, with no zero-point terms. A learned potential proposed the structures, r²SCAN+rVV10 converged them, and any other method is a single point on those. This sort of step missed our check against measurements. Against 4 measured apparent activation energies, of silanes with silica's OH and of water with Al–CH₃, with zero-point terms added, r²SCAN+rVV10 was off by 0.27 eV on average (31% of their mean size), and too low in 2. On the same structures the error was 0.26 eV (30%) in HSE06-D3(BJ), 0.28 eV (33%) in rev-vdW-DF2, 0.48 eV (56%) in RPBE. Of 5 differences over 0.3 eV between those cases, r²SCAN+rVV10 had the right sign in 3, and was off by 0.45 eV (55%) on average. One reference was measured in supercritical CO₂, and one is our slope through two measured rates. No barrier of a metal precursor, or on a nitride, was checked. As a rough test of energies, one molecule's ligand exchanges in r²SCAN+rVV10 released this share of a whole cycle's measured heat, which includes the film's condensation: 72% for Al₂O₃. RPBE has no dispersion term, so can put a state that dispersion binds, as it does a large adsorbed molecule, far too high. The methods' agreement is therefore also counted without it."], "members": [{"member": "Hf", "r²SCAN+rVV10": -2.04, "HSE06-D3(BJ)": -2.43, "rev-vdW-DF2": -1.87, "RPBE": -0.88, "ωB97M-V": -2.19}, {"member": "Ti", "note": "Its own record lists a doubt. ", "r²SCAN+rVV10": -1.61, "HSE06-D3(BJ)": -2.05, "rev-vdW-DF2": -1.48, "RPBE": -0.54}], "agreement": {"margin": 0.03, "all methods but RPBE": {"on_each_member's_sign": {"agree": 2, "disagree": 0}, "on_each_pair's_order": {"agree": 1, "disagree": 0}}, "all methods": {"on_each_member's_sign": {"agree": 2, "disagree": 0}, "on_each_pair's_order": {"agree": 1, "disagree": 0}}, "HSE06-D3(BJ) against r²SCAN+rVV10": {"on_each_member's_sign": {"agree": 2, "disagree": 0}, "on_each_pair's_order": {"agree": 1, "disagree": 0}, "mean_difference": -0.415, "mean_absolute_difference_as_percent_of_the_mean_size": 22.7, "mean_absolute_difference_in_changes_between_members_as_percent_of_their_mean_size": 11.6}, "rev-vdW-DF2 against r²SCAN+rVV10": {"on_each_member's_sign": {"agree": 2, "disagree": 0}, "on_each_pair's_order": {"agree": 1, "disagree": 0}, "mean_difference": 0.15, "mean_absolute_difference_as_percent_of_the_mean_size": 8.2, "mean_absolute_difference_in_changes_between_members_as_percent_of_their_mean_size": 9.3}, "RPBE against r²SCAN+rVV10": {"on_each_member's_sign": {"agree": 2, "disagree": 0}, "on_each_pair's_order": {"agree": 1, "disagree": 0}, "mean_difference": 1.12, "mean_absolute_difference_as_percent_of_the_mean_size": 61.1, "mean_absolute_difference_in_changes_between_members_as_percent_of_their_mean_size": 20.9}}}]}